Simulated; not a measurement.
{"material": "amorphous SiO₂/largely crystalline HfO₂ with an oxide layer of 50% Ba and 50% Ga", "family": "dipole layers between amorphous silica and largely crystalline hafnia", "design": {"dopant": "Ga", "codopant": "Ba", "share": 50}, "added_cations_1e14_per_cm2": {"Ba": 3.63, "Ga": 3.63}, "method": "Learned potentials made this structure. NEP89 quenched the two films, and PET-MAD relaxed them, and then, with every mass set to 25 u, melted the middle of the stack at 5000 K, held it at 3200 K for 4.5 ps, cooled it to 1400 K in 9 ps and then to 100 K, and relaxed it. r²SCAN at 500 eV (PAW, Γ point, dipole correction) then relaxed it for up to 12 steps, towards 0.12 eV/Å. Atoms tagged 0 stayed where the potentials put them, and those tagged 2 moved as one body. The undoped stacks' and crystalline oxides' values were calculated beforehand in the DFT code, with the same PAW files. A threshold shift is the vacuum step of a blank, which is the same stack with a layer of HfO₂, less this stack's.", "check_against_measurements": "This method missed its check: for six elements, differences between mean shifts were 0.32 V off, where 0.25 was allowed and predicting no change gives 0.44. That supports a large change's direction, and not its size. The other quantities are unchecked. No measured shift was compared for Ba. No measured shift was compared for Ga.", "limits": "There is no silicon channel, gate metal or fixed charge, and the layer was put at the interface by hand. The potentials have no explicit long-range electrostatics. PET-MAD's energies favour large dipoles more than r²SCAN's do, so it probably exaggerates differences between layers. The slab's free faces can set its gap. The melt's height is fixed by an assumed volume for each oxide, which the added thickness mostly repeats.", "note": "This is one small glass. Its step scatters from glass to glass by 0.6 to 1.2 V, depending on the layer, so only the mean of many is a prediction. A state's shares are as the DFT code divides it among the atoms, and another division would give other shares.", "zero_of_the_shifts": "The blank only adds HfO₂ to HfO₂, which should shift nothing, yet its vacuum step lies 0.26 ± 0.05 V from that of the stack with no layer, for an unknown cause. So the zero of these shifts is unsure by about that much, and those from the blank were mostly more negative than the measured ones.", "threshold_shift_of_all_cells_V": {"mean": -0.695, "standard_error": 0.082, "cells": 128, "mean_from_the_stack_with_no_layer": -0.43}, "r2SCAN": {"vacuum_step_hafnia_less_silica_eV": -0.545, "slab_gap_eV": 4.15, "highest_filled_state_shares": {"Si": 0.04, "O": 0.94, "Hf": 0.01, "Ba": 0.01, "Ga": 0.01}, "lowest_empty_state_shares": {"Si": 0.04, "O": 0.48, "Hf": 0.35, "Ba": 0.09, "Ga": 0.04}, "threshold_shift_V": -0.703, "largest_force_left_eV_per_angstrom": 0.113, "dopants": {"Ba": {"effective_coordination_number": 4.88, "oxygen_bond_angstrom": 2.704, "share_of_its_oxygens_on_Si": 0.52, "share_of_its_oxygens_on_Hf": 0.62}, "Ga": {"effective_coordination_number": 4.3, "oxygen_bond_angstrom": 1.886, "share_of_its_oxygens_on_Si": 0.31, "share_of_its_oxygens_on_Hf": 0.81}}, "Si_O_Si_bridges": 41, "oxygens_on_one_Si": 14, "O_O_bonds": 0}, "structure_from_the_learned_potentials": {"cell_angstrom": [10.5, 10.5, 29.0], "elements": "Si O O O O O O Si O Si O O Si O Si Si O O O O O O O Si O Si Si Si O Si O O Si O Si O O O Si Si O O O O O O Si Si O O O O O O Si Si O O O O O Si Si O O O O Si O Si O Si Hf O O Hf O O Hf Hf Hf O O Hf O O Hf O O O O O O Hf Hf O O Hf O O O O O O O O Hf O O Hf O O Hf Hf O O Hf O O O O O O Hf O Hf O O O Hf O O O Hf Hf Hf Hf O O O O O Hf Hf Ba O Ga O O Ga O O O Ga O Ba O Ba O Ba Ga O", "tags": "111010101010111010011001010101100011111010010110000111001101001101000001211112221112221121212212111211121112221221221211222121111212212121212222111111111111111111", "positions_angstrom": [[6.347, 6.015, 16.703], [1.817, 1.498, 11.97], [2.504, 7.1, 11.879], [4.388, 4.452, 6.084], [2.401, 8.757, 13.885], [7.135, 4.186, 6.017], [2.991, 1.851, 17.245], [8.097, 5.47, 6.393], [7.552, 9.201, 18.295], [2.338, 1.19, 5.829], [7.641, 3.907, 10.083], [5.652, 2.505, 7.462], [5.582, 7.507, 9.646], [6.87, 6.497, 9.995], [1.539, 7.652, 13.051], [0.326, 8.301, 8.454], [10.059, 0.126, 11.819], [5.387, 7.601, 8.062], [7.51, 8.94, 6.995], [9.921, 4.859, 10.666], [4.225, 0.2, 11.459], [2.685, 3.723, 7.797], [7.8, 0.941, 7.586], [0.957, 4.262, 10.624], [9.202, 10.196, 5.44], [8.734, 3.905, 11.314], [0.176, 9.542, 5.771], [2.572, 6.837, 10.274], [9.549, 5.746, 5.692], [4.562, 1.993, 16.88], [0.299, 8.336, 12.215], [5.148, 8.707, 5.8], [6.307, 1.23, 8.234], [0.181, 9.492, 7.386], [2.795, 0.718, 10.921], [6.8, 0.076, 12.246], [9.969, 8.831, 9.744], [4.209, 6.808, 10.144], [7.323, 5.15, 9.118], [5.132, 10.328, 6.057], [0.895, 6.578, 14.016], [1.743, 5.409, 5.857], [5.978, 4.854, 8.298], [1.971, 5.366, 10.014], [0.517, 6.892, 7.664], [3.228, 1.602, 9.615], [5.816, 10.463, 11.022], [0.481, 6.482, 6.09], [0.49, 7.967, 5.304], [2.345, 2.781, 5.371], [3.814, 0.568, 5.511], [5.858, 8.902, 10.405], [1.776, 7.902, 9.339], [1.287, 4.001, 12.196], [2.765, 4.144, 6.226], [6.256, 7.944, 6.732], [7.91, 4.306, 12.62], [5.695, 8.662, 14.52], [8.501, 5.274, 7.968], [4.722, 3.474, 16.234], [6.557, 0.323, 5.394], [7.849, 10.387, 6.325], [0.189, 1.586, 12.246], [1.762, 10.014, 10.533], [1.267, 0.123, 5.199], [1.098, 2.961, 9.581], [5.297, 0.058, 7.682], [2.272, 2.344, 8.542], [1.971, 1.234, 7.412], [5.749, 4.013, 6.908], [7.004, 6.656, 6.113], [0.327, 9.432, 11.016], [10.002, 2.198, 23.366], [2.129, 1.242, 19.862], [7.204, 3.978, 20.12], [0.895, 5.497, 19.291], [7.041, 0.511, 20.065], [3.604, 3.947, 23.792], [2.162, 7.446, 22.27], [4.752, 5.695, 23.358], [0.3, 2.002, 19.718], [4.936, 9.476, 18.259], [4.549, 4.178, 19.824], [10.0, 5.697, 23.374], [6.002, 5.696, 21.773], [6.044, 0.445, 23.74], [8.679, 0.456, 18.006], [10.378, 1.555, 17.755], [8.852, 7.448, 23.801], [6.24, 1.05, 9.831], [8.856, 0.454, 23.8], [9.849, 0.249, 19.943], [8.853, 3.946, 23.796], [4.751, 9.193, 23.364], [0.484, 8.967, 19.601], [0.752, 9.191, 21.789], [3.965, 6.211, 14.722], [8.788, 7.574, 17.74], [9.524, 7.447, 15.922], [0.795, 3.949, 23.739], [7.862, 2.429, 18.154], [7.802, 0.077, 16.146], [9.98, 9.275, 17.782], [3.28, 9.194, 21.976], [7.205, 7.334, 20.147], [9.979, 7.237, 19.397], [3.333, 7.927, 18.194], [8.531, 2.198, 21.977], [0.796, 0.447, 23.739], [7.417, 7.448, 22.267], [1.829, 3.875, 20.263], [3.604, 7.445, 23.791], [10.003, 9.197, 23.376], [5.756, 5.694, 19.692], [8.53, 9.2, 21.99], [3.276, 5.696, 21.975], [3.34, 4.993, 16.247], [0.758, 2.196, 21.783], [9.975, 3.916, 19.687], [5.091, 2.006, 18.48], [0.75, 5.7, 21.787], [3.283, 2.194, 21.982], [6.045, 3.952, 23.739], [3.197, 2.892, 19.107], [3.604, 0.444, 23.795], [5.921, 9.501, 16.423], [2.049, 9.374, 18.481], [3.801, 8.743, 16.349], [4.859, 6.041, 17.451], [7.418, 0.448, 22.272], [1.835, 4.283, 15.223], [8.529, 5.699, 21.986], [6.044, 7.442, 23.735], [6.16, 9.03, 19.731], [7.415, 3.949, 22.267], [0.284, 5.915, 15.811], [4.751, 2.196, 23.371], [4.678, 7.432, 19.711], [6.005, 2.202, 21.788], [6.66, 5.231, 15.372], [0.794, 7.448, 23.748], [6.005, 9.192, 21.782], [2.166, 3.945, 22.266], [2.167, 0.444, 22.268], [8.293, 9.419, 13.735], [9.873, 5.412, 17.676], [8.525, 4.155, 18.601], [1.955, 7.246, 19.947], [7.225, 5.477, 18.041], [3.92, 8.05, 14.68], [9.774, 4.455, 14.887], [0.095, 1.904, 13.845], [5.206, 0.857, 15.974], [6.508, 2.27, 19.65], [1.994, 6.636, 17.046], [7.764, 2.928, 14.939], [9.55, 2.501, 11.516], [1.546, 0.063, 16.192], [6.86, 7.553, 16.67], [5.967, 5.953, 13.016], [0.673, 3.753, 13.904], [2.321, 4.396, 18.019]]}, "structure_after_r2SCAN": {"cell_angstrom": [10.5, 10.5, 29.0], "elements": "Si O O O O O O Si O Si O O Si O Si Si O O O O O O O Si O Si Si Si O Si O O Si O Si O O O Si Si O O O O O O Si Si O O O O O O Si Si O O O O O Si Si O O O O Si O Si O Si Hf O O Hf O O Hf Hf Hf O O Hf O O Hf O O O O O O Hf Hf O O Hf O O O O O O O O Hf O O Hf O O Hf Hf O O Hf O O O O O O Hf O Hf O O O Hf O O O Hf Hf Hf Hf O O O O O Hf Hf Ba O Ga O O Ga O O O Ga O Ba O Ba O Ba Ga O", "tags": "111010101010111010011001010101100011111010010110000111001101001101000001211112221112221121212212111211121112221221221211222121111212212121212222111111111111111111", "positions_angstrom": [[6.496, 6.212, 16.502], [1.886, 1.532, 11.937], [2.545, 7.114, 11.792], [4.388, 4.452, 6.084], [2.534, 8.905, 13.693], [7.135, 4.186, 6.017], [3.174, 2.04, 17.058], [8.097, 5.47, 6.393], [7.671, 9.426, 18.085], [2.338, 1.19, 5.829], [7.661, 3.913, 10.072], [5.652, 2.505, 7.462], [5.602, 7.521, 9.639], [6.89, 6.507, 9.977], [1.646, 7.759, 12.963], [0.326, 8.301, 8.454], [10.122, 0.193, 11.795], [5.387, 7.601, 8.062], [7.51, 8.94, 6.995], [9.951, 4.9, 10.602], [4.265, 0.211, 11.439], [2.685, 3.723, 7.797], [7.8, 0.941, 7.586], [0.98, 4.295, 10.559], [9.202, 10.196, 5.44], [8.787, 3.939, 11.277], [0.176, 9.542, 5.771], [2.598, 6.852, 10.2], [9.549, 5.746, 5.692], [4.737, 2.205, 16.688], [0.369, 8.396, 12.151], [5.148, 8.707, 5.8], [6.307, 1.23, 8.234], [0.181, 9.492, 7.386], [2.846, 0.737, 10.891], [6.883, 0.083, 12.194], [9.983, 8.857, 9.733], [4.236, 6.79, 10.097], [7.328, 5.152, 9.115], [5.132, 10.328, 6.057], [1.019, 6.714, 13.954], [1.743, 5.409, 5.857], [5.978, 4.854, 8.298], [1.992, 5.387, 9.919], [0.517, 6.892, 7.664], [3.271, 1.643, 9.597], [5.86, 10.47, 11.015], [0.481, 6.482, 6.09], [0.49, 7.967, 5.304], [2.345, 2.781, 5.371], [3.814, 0.568, 5.511], [5.866, 8.916, 10.381], [1.807, 7.94, 9.284], [1.346, 4.04, 12.115], [2.765, 4.144, 6.226], [6.256, 7.944, 6.732], [7.992, 4.358, 12.583], [5.827, 8.869, 14.386], [8.501, 5.274, 7.968], [4.881, 3.681, 16.036], [6.557, 0.323, 5.394], [7.849, 10.387, 6.325], [0.254, 1.654, 12.212], [1.786, 10.072, 10.453], [1.267, 0.123, 5.199], [1.095, 2.964, 9.551], [5.297, 0.058, 7.682], [2.272, 2.344, 8.542], [1.971, 1.234, 7.412], [5.749, 4.013, 6.908], [7.004, 6.656, 6.113], [0.36, 9.503, 10.975], [10.207, 2.409, 23.156], [2.321, 1.431, 19.676], [7.396, 4.191, 19.916], [1.062, 5.69, 19.167], [7.232, 0.724, 19.848], [3.81, 4.158, 23.583], [2.367, 7.657, 22.061], [4.958, 5.906, 23.149], [0.484, 2.18, 19.524], [5.062, 9.704, 18.083], [4.74, 4.381, 19.614], [10.206, 5.908, 23.165], [6.207, 5.907, 21.564], [6.249, 0.656, 23.531], [8.83, 0.654, 17.828], [10.546, 1.726, 17.567], [9.058, 7.66, 23.592], [6.242, 1.069, 9.823], [9.061, 0.665, 23.591], [10.017, 0.453, 19.769], [9.059, 4.157, 23.587], [4.956, 9.404, 23.155], [0.654, 9.172, 19.417], [0.957, 9.402, 21.58], [4.07, 6.412, 14.552], [8.901, 7.77, 17.639], [9.62, 7.57, 15.814], [1.0, 4.16, 23.53], [8.04, 2.635, 17.949], [7.988, 0.266, 15.963], [10.11, 9.453, 17.631], [3.485, 9.405, 21.767], [7.403, 7.545, 19.897], [10.155, 7.443, 19.265], [3.488, 8.124, 18.015], [8.737, 2.41, 21.768], [1.001, 0.658, 23.53], [7.623, 7.659, 22.058], [2.027, 4.074, 20.074], [3.809, 7.656, 23.582], [10.208, 9.408, 23.167], [5.935, 5.898, 19.481], [8.736, 9.411, 21.78], [3.481, 5.907, 21.766], [3.474, 5.198, 16.082], [0.964, 2.407, 21.574], [10.152, 4.076, 19.533], [5.279, 2.224, 18.28], [0.955, 5.911, 21.578], [3.488, 2.406, 21.773], [6.25, 4.163, 23.53], [3.378, 3.089, 18.912], [3.81, 0.655, 23.586], [6.065, 9.711, 16.26], [2.197, 9.564, 18.275], [3.934, 8.949, 16.172], [5.016, 6.23, 17.262], [7.624, 0.66, 22.063], [2.015, 4.4, 15.065], [8.735, 5.91, 21.777], [6.249, 7.653, 23.526], [6.309, 9.236, 19.53], [7.62, 4.16, 22.058], [0.397, 6.054, 15.724], [4.956, 2.407, 23.162], [4.861, 7.635, 19.518], [6.21, 2.413, 21.579], [6.794, 5.442, 15.161], [1.0, 7.659, 23.539], [6.21, 9.403, 21.573], [2.372, 4.156, 22.057], [2.373, 0.656, 22.059], [8.384, 9.307, 13.675], [10.032, 5.596, 17.588], [8.71, 4.352, 18.43], [2.145, 7.451, 19.759], [7.389, 5.654, 17.821], [4.074, 8.247, 14.506], [9.911, 4.561, 14.842], [0.188, 2.003, 13.799], [5.412, 1.085, 15.786], [6.691, 2.484, 19.454], [2.15, 6.816, 16.869], [7.853, 3.01, 14.902], [9.61, 2.544, 11.465], [1.685, 0.265, 16.013], [6.995, 7.754, 16.512], [5.87, 5.804, 12.827], [0.778, 3.839, 13.851], [2.47, 4.577, 17.839]]}, "run_times": ["melt and quench of 2 cells with the learned potential PET-MAD, 64 runs (162 atoms): 2,363 to 5,085 s each on 4 vCPUs (AMD EPYC, Intel Xeon).", "r²SCAN relaxation, 128 runs (162 atoms): 105 to 721 s each on 16 vCPUs (AMD EPYC, Intel Xeon).", "HSE06 single point, 4 runs (162 atoms): 420 to 1,134 s each on 16 vCPUs (AMD EPYC, Intel Xeon)."]}